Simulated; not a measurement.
{"formula": "Ti2CN", "space_group": "P4/mmm", "property": "lattice thermal conductivity", "of": {"temperature_K": 300}, "method": {"name": "the phonons' Boltzmann equation with three-phonon, four-phonon and isotope scattering but none by electrons, and wave-like tunnelling between branches, on forces from r²SCAN", "program": "The DFT code, phono3py 4.13 and FourPhonon 1.3, with our own scripts for the force constants", "known_error": "In our test on six metals, against the lattice's part in published calculations that have the electrons' scattering, three came within 15% and three were about 2 to 4 times too high, and four carbides and nitrides that we checked for their high values were 4 to 9 times too high."}, "notes": ["The conductivity is the ordered model's. Scattering by disorder is left out, so the disordered alloy's may be several times lower, above all where it mixes unlike masses.", "The conductivity is a mean over directions, for the perfect lattice as it is at 0 K, whether or not that survives to this temperature.", "The force constants were fitted to the forces in 96 randomly displaced supercells, without the long-range forces of Born charges, which need a gap.", "In r²SCAN the crystal has no gap, or one of under 0.1 eV. Heat that electrons carry, which is most of a good metal's, is left out, and so is their scattering of phonons. In our test, InAs, InSb and black phosphorus, whose calculated gaps are under 0.1 eV, came within 13% of their measured conductivities. Cu, TiC and θ-TaN came within 15% of the lattice's part in published calculations that have that scattering, but W was 4 times as high. Al was about 2 to 3.5 times as high as published even without it. TiN, HfN, TaC and NbC, which were checked for their high values, were 4 to 9 times as high as published lattice parts.", "The strongest bonds set the cubic forces' share, which says little of a loosely held atom.", "The carriers' medians are weighted by the heat that each mode carries, and that of the free path needn't be the product of the other two. These medians follow whichever modes still carry the heat, so more scattering can raise them.", "Branches are counted from the lowest at each wavevector.", "The phonons' mesh has 3,757 wavevectors, and a listed mode's share of the heat is that of all its equivalent wavevectors together. The modes nearest Γ also stand for the longer waves that the mesh misses, so their shares, and those of the lowest frequencies, depend on the mesh.", "The grains' walls are taken to scatter every phonon.", "The heat capacity and the diffusivity too are the vibrations' alone.", "The supercells' electrons are smeared by 0.2 eV, which weakens any anomaly that comes from the Fermi surface.", "Wavevectors q are in the reciprocal axes of the conventional cell."], "caution": "The crystal's structure or ground state is in some doubt; see the notes after the results.", "structure": {"cell": {"a": 3.025, "c": 4.275}, "sites": [["Ti", "1a", 0, 0, 0], ["Ti", "1d", 0.5, 0.5, 0.5], ["C", "1b", 0, 0, 0.5], ["N", "1c", 0.5, 0.5, 0]], "relaxed_in": "r²SCAN", "starting_structure": "an ordered model of a disordered alloy, made by putting other elements into a structure from the Materials Project or the Crystallography Open Database and relaxing it with the learned potential PET-OMat"}, "values": {"conductivity_W_per_m_K": 36, "conductivity_by_axis_W_per_m_K": {"a": 37, "b": 37, "c": 36}, "isotopically_pure_conductivity_W_per_m_K": 39, "conductivity_in_100_nm_grains_W_per_m_K": 21, "lattice_thermal_diffusivity_mm2_per_s": 12, "isochoric_heat_capacity_MJ_per_m3_K": 2.99, "heat_carriers": {"median_free_path_nm": 72, "median_speed_km_per_s": 5.3, "median_lifetime_ps": 14, "percent_of_heat_capacity_that_carries_half_the_heat": 1.7}, "frequency_below_which_heat_is_carried_cm-1": {"50%": 161, "90%": 303}, "percent_of_heat_by_frequency_cm-1": {"0 to 50": 6, "50 to 100": 21, "100 to 150": 18, "150 to 200": 21, "200 to 250": 17, "250 to 300": 7, "300 to 350": 3, "350 to 400": 2, "over 400": 5}, "percent_of_heat_by_branch": {"1": 20, "2": 40, "3": 25, "4": 4, "5": 4, "6": 2, "7 to 12": 5}, "modes_that_carry_the_most_heat": [{"branch": 3, "at": "q = (1/17, 0, 1/13)", "equivalent_wavevectors": 8, "frequency_cm-1": 90, "speed_km_per_s": 9.8, "lifetime_ps": 42, "percent_of_heat": 3.9}, {"branch": 3, "at": "q = (1/17, 0, 0)", "equivalent_wavevectors": 4, "frequency_cm-1": 64, "speed_km_per_s": 9.8, "lifetime_ps": 53, "percent_of_heat": 3.0}, {"branch": 1, "at": "q = (1/17, 0, 0)", "equivalent_wavevectors": 4, "frequency_cm-1": 40, "speed_km_per_s": 6.2, "lifetime_ps": 110, "percent_of_heat": 2.6}, {"branch": 3, "at": "q = (2/17, 0, 1/13)", "equivalent_wavevectors": 8, "frequency_cm-1": 140, "speed_km_per_s": 9.2, "lifetime_ps": 26, "percent_of_heat": 1.6}, {"branch": 2, "at": "q = (1/17, 1/17, 1/13)", "equivalent_wavevectors": 8, "frequency_cm-1": 69, "speed_km_per_s": 6.1, "lifetime_ps": 45, "percent_of_heat": 1.5}, {"branch": 3, "at": "q = (1/17, 1/17, 1/13)", "equivalent_wavevectors": 8, "frequency_cm-1": 109, "speed_km_per_s": 9.4, "lifetime_ps": 17, "percent_of_heat": 1.3}, {"branch": 1, "at": "q = (1/17, 0, 1/13)", "equivalent_wavevectors": 8, "frequency_cm-1": 54, "speed_km_per_s": 5.9, "lifetime_ps": 35, "percent_of_heat": 1.2}, {"branch": 2, "at": "q = (1/17, 1/17, 0)", "equivalent_wavevectors": 4, "frequency_cm-1": 57, "speed_km_per_s": 6.1, "lifetime_ps": 64, "percent_of_heat": 1.2}], "heat_capacity_weighted_anharmonic_linewidth_percent_of_frequency": 0.77, "cubic_forces_at_classical_thermal_displacements_percent_of_harmonic": 10, "four_phonon_percent_of_heat_carrying_phonons_scattering": 2, "tunnelling_percent_of_conductivity": 0}, "ground_state": {"method": "r²SCAN", "program": "dft", "energy_above_hull_meV_per_atom": 6, "magnetic_order": "none"}, "notes_on_the_results": {"notes": ["The conductivity would be 3% higher without four-phonon scattering, and unchanged in the relaxation-time approximation.", "Our own correction for the longest sound waves, which phono3py's mesh samples poorly, gives 8% of the conductivity.", "A separate calculation of its harmonic spectrum, by frozen waves, found no imaginary mode at its own wavevectors.", "The remaining notes are on the crystal's structure and ground state.", "The crystal lies 6 meV per atom above another structure of this formula, one from our own calculations in space group I4_1/amd."]}, "run_times": {"this_property": ["Drawing of randomly displaced supercells: 1 s on 4 vCPUs (AMD EPYC).", "r²SCAN single point, 88 runs: from 6 s (20 atoms, 80 k-points) to 31 s (32 atoms, 144 k-points) on 16 vCPUs (AMD EPYC), summing to 18 min.", "r²SCAN single point, 12 runs (16 atoms): from 14 s (4×4×4 k-mesh) to 23 s (120 k-points) on 4 vCPUs (AMD EPYC), summing to 3.3 min.", "phono3py and FourPhonon, phonon Boltzmann transport with three-phonon scattering and randomly sampled four-phonon processes, after a fit of force constants to given forces (4 atoms, 3,757 three-phonon q-points): 2.4 min on 16 vCPUs (AMD EPYC).", "Together these used 5.7 vCPU-hours."]}}